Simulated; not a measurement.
{"formula": "C11H13ON4Cl", "space_group": "P1", "property": "refractive index and optical absorption", "method": {"name": "r²SCAN+rVV10 by independent particles, moved to HSE06's gap, without excitons, local fields, phonons or spin–orbit coupling", "program": "dft", "known_error": "In our tests on three crystals of molecules or rare-gas atoms the refractive index was 6 to 9% too high, partly because their relaxed cells are denser than the measured ones."}, "notes": ["Local fields, which are strong in a molecule or a molecular ion, would lower the index most along its bonds, and can halve the birefringence, though they hardly changed a carbonate's.", "The onsets rest on HSE06's gap, which is too narrow in such crystals, and leave out excitons, which lower a real edge and so take back much of that error, or reverse it. In our two tests, that gap lay 0.3 and 0.4 eV above the measured edge of absorption.", "Coordinates of k are in the reciprocal axes of the conventional cell.", "The remaining notes are on the crystal's structure and ground state.", "In a crystal of molecules, the gap in r²SCAN+rVV10 was typically 35 to 45% narrower than by G₀W₀ in our tests."], "values": {"refractive_index_at_long_wavelengths": 1.77, "electronic_permittivity": 3.13, "refractive_index_at_589_nm": 1.81, "refractive_index_at_589_nm_by_polarisation": {"at 41° from a": 1.56, "at 39° from b": 1.83, "at 43° from c": 2.01}, "birefringence_at_long_wavelengths": 0.394, "birefringence_at_589_nm": 0.451, "abbe_number": 23, "onset_of_direct_absorption_at_1_per_μm_eV": 4.38, "onset_above_band_gap_eV": 0.25, "onset_of_direct_absorption_at_10_per_μm_eV": 4.43, "direct_absorption_at_589_nm_per_μm": 0, "efficiency_of_an_ideal_solar_cell_0.5_μm_thick_by_direct_absorption_percent": 0.0}, "structure": {"cell": {"a": 4.467, "b": 5.232, "c": 11.937, "alpha": 97.33, "beta": 92.77, "gamma": 94.1}, "sites": [["C", "1a", 0, 0, 0], ["C", "1a", -0.0124, 0.2529, 0.5761], ["C", "1a", 0.1362, 0.8778, 0.458], ["C", "1a", 0.1664, 0.1927, 0.6658], ["C", "1a", 0.2992, 0.8289, 0.143], ["C", "1a", 0.3171, 0.8191, 0.5474], ["C", "1a", 0.3342, -0.0216, 0.6507], ["C", "1a", 0.4352, 0.586, 0.1714], ["C", "1a", 0.6215, 0.0753, 0.838], ["C", "1a", 0.8174, 0.9325, 0.8913], ["C", "1a", 0.9782, 0.0976, 0.4726], ["H", "1a", 0.1226, 0.7547, 0.3776], ["H", "1a", 0.1965, 0.6591, 0.9828], ["H", "1a", 0.1975, 0.1303, 0.9884], ["H", "1a", 0.1711, 0.3162, 0.7459], ["H", "1a", 0.1774, 0.9148, 0.214], ["H", "1a", 0.2574, 0.4457, 0.191], ["H", "1a", 0.4468, 0.6519, 0.5366], ["H", "1a", 0.4789, 0.9741, 0.1287], ["H", "1a", 0.5887, 0.6351, 0.247], ["H", "1a", 0.5563, 0.2683, 0.8605], ["H", "1a", 0.7687, 0.5764, 0.0677], ["H", "1a", 0.8688, 0.1086, 0.0619], ["H", "1a", 0.8573, 0.4196, 0.5884], ["O", "1a", 0.5828, 0.465, 0.0789], ["N", "1a", 0.0902, 0.7667, 0.0437], ["N", "1a", 0.529, 0.9237, 0.7401], ["N", "1a", 0.6603, 0.6985, 0.7326], ["N", "1a", 0.835, 0.7045, 0.824], ["Cl", "1a", 0.7688, 0.1856, 0.3588]], "relaxed_in": "r²SCAN+rVV10", "starting_structure": "a measured one from the Crystallography Open Database"}, "ground_state": {"method": "r²SCAN+rVV10", "program": "dft", "energy_above_hull_meV_per_atom": 285, "magnetic_order": "none"}, "notes_on_the_results": {"notes": ["Every transition is moved up by 0.90 eV, which makes the least direct gap 4.28 eV, as in HSE06. The band gap in HSE06 is 4.13 eV, and without phonons nothing is absorbed between the two.", "The transition across r²SCAN+rVV10's least direct gap, at the zone-boundary point k = (0, 0.5, −0.5), is weak: its Kane energy 2|p|²/m is 0.03 eV, as a mean over polarisations. The first transition at that point whose mean Kane energy is 1 eV or more lies 0.53 eV higher.", "Some polarisation reaches 1 per μm at 4.37 eV, and at 5.14 eV all of them do, a spread of 0.77 eV. The first polarisation lies at 51° from a and the last at 41° from a, 90° apart.", "Up to 11 eV, the mean ε₂, smoothed by 0.1 eV, has 7 peaks, of which the lowest in energy and the most prominent are 3.1 at 4.8 eV, 2.3 at 6.0 eV, 1.6 at 7.1 eV and 1.7 at 7.7 eV.", "The remaining notes are on the crystal's structure and ground state.", "Its volume ends 7% smaller than in the measured structure from which it began. The calculation leaves out thermal and zero-point expansion."]}, "run_times": {"this_property": ["HSE06 single point with band energies (30 atoms, 24 k-points, bands at 5 k-points): 23 s on 16 vCPUs (AMD EPYC).", "r²SCAN+rVV10 single point with independent-particle optics (30 atoms, 72 k-points, 115 bands, k·p interpolation between the k-points): 34 s on 16 vCPUs (AMD EPYC).", "r²SCAN+rVV10 single point with independent-particle optics (30 atoms, 72 k-points, 1 k-point for the optics, 42 empty bands): 22 s on 16 vCPUs (AMD EPYC).", "Together these used 21 vCPU-minutes."]}}